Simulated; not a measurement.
{"formula": "Na2Ta4O11", "space_group": "R-3c", "property": "an insulator's gap by self-consistent GW, with excitons in the screening", "method": {"name": "QSGW with the vertex, starting from the crystal as relaxed in r²SCAN", "program": "VASP 6.6.1; our DFT code", "as_run": ["QSGW with the vertex, by VASP on top of our DFT code's G₀W₀, on the structure that r²SCAN relaxed in our DFT code, without spin–orbit coupling or phonons. Starting from HSE06, the levels and orbitals are iterated in both G and the screening, first plainly and then with the attraction between electrons and holes in the screening."], "by_quantity": ["band gap, least direct gap: QSGW with the vertex"], "in_general": "Quasiparticle self-consistent GW, with a vertex that adds the attraction between electrons and holes to its screening, and so removes most of plain QSGW's excess. A like method missed measured gaps by 0.3 eV on average over 101 crystals (Großmann and colleagues, 2025). Spin–orbit coupling and phonons, which both narrow gaps, are left out. Our DFT code calculates the first step and VASP the further cycles. Our own scripts extrapolate the first step in plane waves and k-points, add the cycles' change, corrected for their coarse mesh, and interpolate onto denser bands.", "caveats": ["The vertex's step is from 4 k-points, with 100 filled bands and 25 empty ones. The numerical error is about ±0.49 eV, its largest part from the vertex's bands and cycles."]}, "notes": ["QSGW with the vertex, by VASP on top of our DFT code's G₀W₀, on the structure that r²SCAN relaxed in our DFT code, without spin–orbit coupling or phonons. Starting from HSE06, the levels and orbitals are iterated in both G and the screening, first plainly and then with the attraction between electrons and holes in the screening.", "The attraction between electrons and holes makes the electrons screen more strongly, and that is what narrows the gap."], "structure": {"cell": {"a": 6.212, "c": 36.685}, "sites": [["Na", "12c", 0, 0, 0.1655], ["Ta", "6b", 0, 0, 0], ["Ta", "18e", 0.3633, 0, 0.25], ["O", "12c", 0, 0, 0.0939], ["O", "18e", 0.752, 0, 0.25], ["O", "36f", 0.0319, 0.2775, 0.5307]], "relaxed_in": "r²SCAN", "starting_structure": "a measured one from the Crystallography Open Database"}, "values": {"band_gap_by_QSGW_with_the_vertex_in_eV": 6.31, "least_direct_gap_by_QSGW_with_the_vertex_in_eV": 6.42}, "notes_on_the_results": {"notes": ["Band gap by QSGW with the vertex: 6.31 eV, indirect, from Γ to the zone-boundary point k = (0, 0.5, 1). The least direct gap is 6.42 eV, at the zone-boundary point k = (0, 0.5, 1). Here k is in the reciprocal axes of the conventional cell.", "Between the two edge states HSE06 gives a gap of 5.05 eV, one step of GW from it gives 5.77, QSGW gives 6.54 and QSGW with the vertex gives 6.31.", "Spin–orbit coupling narrows r²SCAN's gap by 0.13 eV, which isn't included."], "on_the_method": {"uncertainty_of_the_calculation": {"band gap": "0.49 eV"}}}, "run_times": {"this_calculation": ["Our DFT code, G₀W₀@HSE06 quasiparticle energies with their ground state (34 atoms, 4 k-points, 1,064 bands, 100 eV screening cutoff): 69 s on 4 vCPUs (Intel Xeon).", "Our DFT code, G₀W₀@HSE06 quasiparticle energies with their ground state (34 atoms, 16 k-points, 1,064 bands, 100 eV screening cutoff): 56 s on 16 vCPUs (AMD EPYC).", "Our DFT code, G₀W₀@r²SCAN quasiparticle energies with their ground state (34 atoms, 4 k-points, 1,064 bands, 100 eV screening cutoff): 35 s on 4 vCPUs (Intel Xeon).", "Our DFT code, G₀W₀@r²SCAN quasiparticle energies with their ground state, 2 runs (34 atoms, 4 k-points): 16 s (1,190 bands, 105 eV screening cutoff) and 52 s (2,159 bands, 165 eV screening cutoff) on 16 vCPUs (AMD EPYC).", "Our DFT code, G₀W₀@r²SCAN quasiparticle energies with their ground state (34 atoms, 4 k-points, 4,083 bands, 260 eV screening cutoff): 3.5 min on 60 vCPUs (AMD EPYC).", "Our DFT code, r²SCAN single point with band energies (34 atoms, 32 k-points, bands at 2 k-points): 18 s on 4 vCPUs (Intel Xeon).", "Our DFT code, r²SCAN+SOC single point with band energies (34 atoms, 32 k-points, with a search for the band edges over many further k-points): 27 s on 16 vCPUs (Intel Xeon)."]}}